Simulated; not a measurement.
{"fragment": "cyclo[CCHCHCHCH]", "formula": "C5H4", "covered_by": "AlCl*, 5 in the cell, or 4.9 a nm²", "face": "IrAl(110)", "about": "Part of a network of reactions for the thermal atomic layer deposition of IrAl on itself. The slab was cut from the crystal at rev-vdW-DF2's lattice (a = 3.006 Å), and is 6.5 Å thick, with its lowest 50% of atoms held and Al and Ir outermost. In rev-vdW-DF2 it had the lowest surface energy, by only 1 to 3%, of 8 endings of 5 low-index faces that aren't polar, each in its smallest cell, at chemical potentials midway between those of the film's equilibria with its two neighbouring solids. In rev-vdW-DF2's tests of this slab with Cl, CO and an adatom, a finer k-mesh than the energies' moved an energy of adsorption by up to 0.04 eV (2.2%), a wider cell (where the site was the same) by 0.02 eV (1.0%), and more held layers by 0.08 eV (4.1%), where the percentages are of those energies' mean size.", "method": "Plane-wave PAW DFT in our DFT code. rev-vdW-DF2 made the structures and vibrations, from starts that learned potentials proposed, and r²SCAN+rVV10, optB88-vdW and RPBE are single points on those structures. optB88-vdW is close kin to rev-vdW-DF2, so their agreement shows little. RPBE has no dispersion, so it binds large fragments too weakly, to the slab and to each other. A star marks what is adsorbed. Energies are electronic, with no zero-point energy unless they say so. PET-MAD ran with D3 dispersion. The slab is Al32Ir32, with its lowest 32 atoms held, in a cell of 1.02 nm² by 22.5 Å, with a dipole correction. Its k-mesh is 2×2 shifted for structures and 3×3 for energies, which are extrapolated from a Gaussian smearing of 0.2 eV. Each energy had a search for lower electronic states. rev-vdW-DF2's also tested for a magnet, and the other methods have spin only where it found one. In a bond or a structure the slab's atoms are marked (s) and the layer's (l), and z is from the slab's highest atom under the layer alone. Atoms count as bonded within 1.22 times the sum of their covalent radii plus 0.1 Å, and hollows of different stacking aren't told apart. Wavenumbers are with the slab held still, so by the reduced mass the stretch of a bond to one of its atoms is too low, by up to about half where that atom is much the lighter. The layer is held still too, so the stretch of a heavy atom's bond to one of its light atoms can be several times too low. The layer's copies are spectators, and whatever the equation names is added to them. Every structure has that same count, which stay whole on the slab but are arranged anew, and its energy is taken against the layer alone, as its own search arranged it, which needn't be the lowest way. What is added can squeeze the spectators into the rest of a small cell, which can cost more than on a wide face at this coverage. Only a metal atom that is added, bare or in a complex, may bond to spectators, and not if one of its ligands is their like. Any other bond to one counts as another species, and so as another step. Whether such a layer would form, or last at a process's temperature, isn't tested here.", "the_layer_alone_in_rev-vdW-DF2": {"copies_by_their_bonds": {"Al to 2 Al and 2 Ir": 5}, "contacts_of_bonding_length_between_copies": {"Al–Cl": 1}}, "known_errors": ["Against 9 binding energies of H, O and small molecules on Ru, Rh and Ir, derived from measurements, the mean absolute error was 0.33 eV (29% of the mean size) in rev-vdW-DF2, 0.49 (43%) in r²SCAN+rVV10, 0.33 (29%) in optB88-vdW and 0.29 (25%) in RPBE. In rev-vdW-DF2, all of them were too strong. RPBE's error is mostly that of NH₃ and two alkanes, which it binds too weakly or not at all. In rev-vdW-DF2, 7 differences between them of over 0.2 eV (0.61 on average) were 25% off, and 100% had the right sign. So rev-vdW-DF2 missed our pass mark (0.2 eV and 25%, with differences under 50% off and 85% right in sign). Trends between faces are barely tested. No measured case had a halogen, a precursor or a large ligand, or was on Mo or a compound.", "That check is of clean faces. Among spectators only two values were checked, water's binding among O on Ru and CO's barrier to burning among O on Rh (with 0.44 of a layer, against the measured 0.5), and the mean absolute error was 0.18 eV (20% of the mean size) in rev-vdW-DF2, 0.33 (37%) in r²SCAN+rVV10, 0.18 (21%) in optB88-vdW and 0.27 (30%) in RPBE. These are too few for a pass.", "A lower arrangement may exist. A fragment that is no step's reactant has seldom had such a start.", "Of 161 random states and tops on covered faces, a search twice as long from another seed found one lower by over 0.1 eV for 29 (18%), by 1.12 eV at most, and only a higher one for 25. It found one for 1 of the 2 that had none.", "In 14 random cases with no spin in the narrower cells, VASP's r²SCAN+rVV10 gave the saddles' heights over their two ends within 0.008 eV of this program's on average (1.0% of their mean size), and 0.04 eV at worst."], "search": "The learned potential PET-MAD relaxed 72 starts, and then 32 changes to the lowest. Some were set aside, as it bonded to a spectator (43 starts); a spectator broke up (3 starts). Another learned potential relaxed the lowest again. DFT relaxed 3 of the proposed structures.", "reaction": "5 CH4(g) → cyclo[CCHCHCHCH]* + 8 H2(g)", "its_energy_eV": {"covered": {"rev-vdW-DF2": 6.21, "r²SCAN+rVV10": 6.82, "optB88-vdW": 6.24, "RPBE": 7.95, "range": "1.74 eV, 26% of their mean size (0.61 eV without RPBE)", "signs": "agree"}, "clean": {"rev-vdW-DF2": 5.72, "r²SCAN+rVV10": 6.4, "optB88-vdW": 5.77, "RPBE": 7.21}}, "rise_from_the_clean_face_eV": {"rev-vdW-DF2": 0.49, "r²SCAN+rVV10": 0.42, "optB88-vdW": 0.47, "RPBE": 0.74, "range": "0.32 eV, 60% of their mean size (0.07 eV without RPBE)", "signs": "agree"}, "in_rev-vdW-DF2": {"bonded": "C to 1 Al and 1 Ir; C to 1 Ir; C to 1 Al", "bonded_on_the_clean_face": "C to 1 Al and 1 Ir; C to 1 Al; C to 1 Ir", "bonds_to_the_slab_Å": {"C1–Ir(s)": [2.14], "C1–Al(s)": [2.29], "C2–Ir(s)": [2.21], "C8–Al(s)": [2.47]}, "own_bonds_Å": {"C1–C2": 1.5, "C2–H3": 1.1, "C2–C4": 1.46, "C4–H5": 1.09, "C4–C6": 1.37, "C6–H7": 1.09, "C1–C8": 1.41, "C6–C8": 1.44, "C8–H9": 1.09}, "bader_charge_e": -0.73, "bader_charges_e": {"C1": -0.47, "C2": -0.11, "H3": 0.01, "C4": -0.06, "H5": 0.05, "C6": -0.06, "H7": 0.06, "C8": -0.16, "H9": 0.02}, "work_function_eV": {"the_layer_alone": 5.48, "with_it": 5.22}, "wavenumbers_cm-1": "99 127 199 216 232 339 563 604 731 768 796 807 822 901 973 1023 1039 1082 1175 1230 1329 1345 1477 2950 3106 3122 3134", "to_the_nearest_spectators_Å": ["C1–Al(l) 2.69", "H9–Al(l) 2.69", "C6–Al(l) 3.41"], "structure_Å": "C1 0.00 0.00 1.73; C2 -1.33 -0.63 1.99; H3 -2.16 0.05 2.26; C4 -1.11 -1.70 2.96; H5 -1.91 -2.29 3.41; C6 0.22 -1.72 3.30; H7 0.70 -2.37 4.03; C8 0.91 -0.72 2.53; H9 1.98 -0.54 2.60; Al(s) 1.08 -1.21 0.11; Ir(s) 0.06 1.26 0.00; Ir(s) -1.59 -1.09 -0.16; Al(l) 0.93 2.52 1.91; Al(l) 4.51 -0.07 1.83; Al(l) 1.13 -4.68 1.86"}, "run_times": ["a search for a fragment's layers with the learned potential PET-MAD (86 atoms): 1,811 s on 16 vCPUs (AMD EPYC).", "anneals by molecular dynamics, and relaxations with a learned potential, and not DFT (74 atoms): 81 s on one shared H100.", "relaxations with a learned potential, and not DFT, 2 runs (74 to 83 atoms): 1 s each on one shared H100.", "rev-vdW-DF2 relaxation of a slab in our DFT code, 8 runs (74 to 83 atoms): 31 to 282 s each on 16 vCPUs (AMD EPYC, Intel Xeon).", "rev-vdW-DF2 single point on a slab in our DFT code, with a search for lower electronic states, 4 runs (74 to 83 atoms): 22 to 319 s each on 16 vCPUs (AMD EPYC, Intel Xeon).", "a search for a fragment's poses with the learned potential PET-MAD (73 atoms): 668 s on 16 vCPUs (Intel Xeon).", "a search for a fragment's poses among spectators with the learned potential PET-MAD (83 atoms): 366 s on 16 vCPUs (AMD EPYC).", "r²SCAN+rVV10 single point on a slab in our DFT code, with a search for lower electronic states, 2 runs (74 to 83 atoms): 86 to 429 s each on 16 vCPUs (AMD EPYC, Intel Xeon).", "optB88-vdW single point on a slab in our DFT code, with a search for lower electronic states, 2 runs (74 to 83 atoms): 31 to 70 s each on 16 vCPUs (AMD EPYC, Intel Xeon).", "RPBE single point on a slab in our DFT code, with a search for lower electronic states, 2 runs (74 to 83 atoms): 30 to 52 s each on 16 vCPUs (Intel Xeon).", "rev-vdW-DF2 force constants of an adsorbate by finite differences in our DFT code, 2 runs (83 atoms): 291 to 302 s each on 16 vCPUs (AMD EPYC, Intel Xeon)."]}